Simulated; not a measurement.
{"formula": "CaCdBr4", "space_group": "C2/m", "property": "relaxed structure and formation energy", "method": {"name": "r²SCAN+rVV10", "program": "dft", "known_error": "On layered crystals in our tests, it missed measured formation enthalpies by 0.08 eV per atom and volumes by 1.9% on average. Its competing phases and elements may have used any of our builds. Put on one zero, their energies agreed within 0.13 meV per atom in nine of ten, but about one magnetic run in fifty ended in another state."}, "notes": ["A learned potential took the relaxation's first steps, and DFT finished it. No distortion of lower symmetry was looked for, except any that an order of spins or orbitals brings, so the crystal may be unstable against one.", "The hull is built from a list of measured and predicted phases of these elements, in the same method. Most of those were relaxed by a learned potential and then loosely by DFT, which in a few left the potential's cell as it was.", "A label such as Br1 counts that element's sites, in the structure's order.", "The formation energy is relative to fcc Ca, hcp Cd and solid Br₂.", "Our list of phases has no other structure of this formula, so none was compared.", "The gap of a halide in r²SCAN+rVV10 is typically 25 to 35% too narrow, by our tests."], "values": {"formation_energy_eV_per_atom": -1.661, "energy_above_hull_meV_per_atom": 12, "cohesive_energy_eV_per_atom": 3.24, "band_gap_eV": 3.58, "gap_is_direct": true, "least_direct_gap_eV": 3.58, "density_g_per_cm3": 4.3, "volume_Å3_per_atom": 30.4, "magnetic_order": "none", "dimensions_of_bonding": 2, "is_polar": false, "nearest_neighbours_Å": {"Cd–Br": 2.78, "Ca–Br": 2.87}, "neighbours": {"Ca": "6 Br (4 at 2.87 and 2 at 2.90 Å) [CaBr₆ octahedron, angles 86 to 94°]", "Cd": "6 Br (2 at 2.78 and 4 at 2.81 Å) [CdBr₆ octahedron, angles 86 to 94°]", "Br1": "2 Cd at 2.81 Å and 1 Ca at 2.90 Å", "Br2": "1 Cd at 2.78 Å and 2 Ca at 2.87 Å"}, "lowest_mixture_of_other_formulas": [{"formula": "CdBr2", "space_group": "P6_3mc", "share_of_atoms": 0.5, "formation_energy_eV_per_atom": -1.048, "structure_is_from": "the Materials Project"}, {"formula": "CaBr2", "space_group": "R-3m", "share_of_atoms": 0.5, "formation_energy_eV_per_atom": -2.298, "structure_is_from": "Alexandria"}], "energy_above_that_mixture_meV_per_atom": 12}, "structure": {"cell": {"a": 14.422, "b": 4.097, "c": 7.068, "beta": 119.14}, "sites": [["Ca", "2a", 0, 0, 0], ["Cd", "2d", 0, 0.5, 0.5], ["Br", "4i", 0.1248, 0, 0.4682], ["Br", "4i", 0.3744, 0, 0.0514]], "relaxed_in": "r²SCAN+rVV10", "before_relaxation": {"source": "a calculated one from the Alexandria database", "space_group": "C2/m", "cell": {"a": 15.616, "b": 4.17, "c": 7.196, "beta": 117.02}, "sites": [["Ca", "2a", 0, 0, 0], ["Cd", "2d", 0, 0.5, 0.5], ["Br", "4i", 0.1133, 0, 0.4557], ["Br", "4i", 0.3859, 0, 0.0624]]}}, "notes_on_the_results": {"notes": ["Through its 6 Br, Ca shares edges with 2 Ca and 4 Cd. Through its 6 Br, Cd shares edges with 4 Ca and 2 Cd.", "The strongest bonds, judged by their lengths, form layers, and the shortest contact between those is Br–Br at 3.88 Å.", "The CaBr₂ in the mixture lies 7 meV per atom below a measured form, which is in space group Pnnm (COD 4031227).", "No moments survive from a start with parallel spins.", "The band gap is direct, at Γ."]}, "run_times": {"relaxation_and_ground_state": ["The learned potential PET-MAD, first guess at the structure, which DFT may not use (6 atoms): 16 s on 4 vCPUs (Intel Xeon).", "r²SCAN+rVV10 single point (6 atoms, 48 k-points, spin-polarised): 10 s on 4 vCPUs (Intel Xeon).", "r²SCAN+rVV10 relaxation (6 atoms, 48 k-points, 7 steps): 9 s on 4 vCPUs (Intel Xeon).", "r²SCAN+rVV10 relaxation (6 atoms, 225 k-points, 2 steps): 8 s on 16 vCPUs (Intel Xeon).", "r²SCAN+rVV10 single point with band energies, 2 runs (6 atoms, 48 k-points): 8 s (bands at 13 k-points) and 18 s (bands at 104 k-points) on 4 vCPUs (Intel Xeon).", "Together these used 6.2 vCPU-minutes."]}}